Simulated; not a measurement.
{"formula": "Mo2N", "space_group": "I4_1/amd", "property": "the elastic constants, and the bulk, shear and Young's moduli", "method": {"name": "small strains, starting from the crystal as relaxed in revTPSS", "program": "VASP 6.6.1", "run_in": "revTPSS", "as_run": ["VASP strained the relaxed crystal, in revTPSS."], "in_general": "The cell is strained slightly along each independent direction, its atoms are relaxed, and the elastic constants are read from the stresses, in the ground state's own method and magnetic order. The moduli are Hill's means for a dense polycrystal at 0 K. They say how a perfect crystal gives at first, and nothing of when it yields or breaks. Our DFT code, VASP or ABINIT gives the forces and stresses, and our own scripts fit the constants to them. Outside our DFT code they also relax the atoms, and they correct VASP's stress for its cutoff."}, "notes": ["VASP strained the relaxed crystal, in revTPSS."], "caution": "Some of these results are doubtful; see the notes after them.", "structure": {"origin_choice": 2, "cell": {"a": 4.232, "c": 7.965}, "sites": [["Mo", "8e", 0, 0.25, 0.1372], ["N", "4a", 0, 0.75, 0.125]], "relaxed_in": "revTPSS", "starting_structure": "a measured one from the Crystallography Open Database"}, "values": {"bulk_modulus_in_GPa": 319, "shear_modulus_in_GPa": 101, "Young's_modulus_in_GPa": 275}, "notes_on_the_results": {"notes": ["Elastic constants in GPa (atoms relaxed under strains of about 2%, x along a and y in the plane of a and b): C₁₁ = 604, C₁₂ = 146, C₁₃ = 243, C₃₃ = 417, C₄₄ = 51.7, C₆₆ = 157.", "A polycrystal, by Hill's mean: bulk modulus 319 GPa, shear modulus 101 GPa, Young's modulus 275 GPa, Poisson's ratio 0.36. The crystal is so anisotropic that the mean is only a rough guide, since Reuss's and Voigt's bounds put the shear modulus between 84.2 and 118 GPa.", "The constants are rough, as the different strains' results disagree by up to 38 GPa.", "A strain moves atoms by up to 0.07 Å, so a constant may depend on the strain's size."], "on_the_method": {"caveats": ["The constants are rough, as the different strains' results disagree by up to 38 GPa."]}}, "run_times": {"this_calculation": ["The learned potential PET-OMat, finite-difference Hessian to precondition DFT's relaxation, 5 runs (6 atoms): 9 to 13 s each on 4 vCPUs, summing to 57 s.", "VASP, revTPSS relaxation in a fixed cell for the elastic constants, 3 runs (6 atoms, 16×16×16 k-mesh): from 11 min (4 steps) to 41 min (9 steps) on 32 vCPUs (AMD EPYC), summing to 86 min.", "VASP, revTPSS relaxation in a fixed cell for the elastic constants, 2 runs (6 atoms, 16×16×16 k-mesh): 8.2 min (3 steps) and 18 min (4 steps) on 16 vCPUs (AMD EPYC).", "VASP, revTPSS single point for the elastic constants (6 atoms, 16×16×16 k-mesh): 3.3 min on 16 vCPUs (AMD EPYC).", "Together these used 54 vCPU-hours."]}}